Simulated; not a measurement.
{"material": "amorphous SiO₂/largely crystalline HfO₂ with an oxide layer of 75% Ca and 25% P", "family": "dipole layers between amorphous silica and largely crystalline hafnia", "design": {"dopant": "P", "codopant": "Ca", "share": 75}, "added_cations_1e14_per_cm2": {"Ca": 5.44, "P": 1.81}, "method": "Learned potentials made this structure. NEP89 quenched the two films, and PET-MAD relaxed them, and then, with every mass set to 25 u, melted the middle of the stack at 5000 K, held it at 3200 K for 4.5 ps, cooled it to 1400 K in 9 ps and then to 100 K, and relaxed it. r²SCAN at 500 eV (PAW, Γ point, dipole correction) then relaxed it for up to 12 steps, towards 0.12 eV/Å. Atoms tagged 0 stayed where the potentials put them, and those tagged 2 moved as one body. The undoped stacks' and crystalline oxides' values were calculated beforehand in the DFT code, with the same PAW files. A threshold shift is the vacuum step of a blank, which is the same stack with a layer of HfO₂, less this stack's. In trials with P alone, no chain of bonds joined the silica to the hafnia in 3 of 16 cells. The shift of such a cell is that of two separate faces with the oxide between them, and not of a bonded gate stack.", "check_against_measurements": "This method missed its check: for six elements, differences between mean shifts were 0.32 V off, where 0.25 was allowed and predicting no change gives 0.44. That supports a large change's direction, and not its size. The other quantities are unchecked. No measured shift was compared for Ca. No measured shift was compared for P.", "limits": "There is no silicon channel, gate metal or fixed charge, and the layer was put at the interface by hand. The potentials have no explicit long-range electrostatics. PET-MAD's energies favour large dipoles more than r²SCAN's do, so it probably exaggerates differences between layers. The slab's free faces can set its gap. The melt's height is fixed by an assumed volume for each oxide, which the added thickness mostly repeats.", "note": "This is one small glass. Its step scatters from glass to glass by 0.6 to 1.2 V, depending on the layer, so only the mean of many is a prediction. A state's shares are as the DFT code divides it among the atoms, and another division would give other shares.", "zero_of_the_shifts": "The blank only adds HfO₂ to HfO₂, which should shift nothing, yet its vacuum step lies 0.26 ± 0.05 V from that of the stack with no layer, for an unknown cause. So the zero of these shifts is unsure by about that much, and those from the blank were mostly more negative than the measured ones.", "threshold_shift_of_all_cells_V": {"mean": -0.69, "standard_error": 0.088, "cells": 128, "mean_from_the_stack_with_no_layer": -0.425}, "r2SCAN": {"vacuum_step_hafnia_less_silica_eV": -0.012, "slab_gap_eV": 3.734, "highest_filled_state_shares": {"Si": 0.0, "O": 0.93, "Hf": 0.06, "Ca": 0.0, "P": 0.0}, "lowest_empty_state_shares": {"Si": 0.17, "O": 0.69, "Hf": 0.01, "Ca": 0.13, "P": 0.0}, "threshold_shift_V": -1.593, "largest_force_left_eV_per_angstrom": 0.094, "dopants": {"Ca": {"effective_coordination_number": 4.23, "oxygen_bond_angstrom": 2.291, "share_of_its_oxygens_on_Si": 0.57, "share_of_its_oxygens_on_Hf": 0.57}, "P": {"effective_coordination_number": 3.91, "oxygen_bond_angstrom": 1.533, "share_of_its_oxygens_on_Si": 0.5, "share_of_its_oxygens_on_Hf": 0.12}}, "Si_O_Si_bridges": 39, "oxygens_on_one_Si": 18, "O_O_bonds": 0}, "structure_from_the_learned_potentials": {"cell_angstrom": [10.5, 10.5, 29.0], "elements": "Si Si O O Si O O Si O Si Si Si O O O O Si Si O O O O Si O O O O O Si O Si O O O O O Si O Si O Si O O O O O O O O O Si O Si Si Si Si O Si O O O O O Si Si O O O O O O Si O Hf O Hf O O O O O O O O O Hf O Hf Hf O O O O O O Hf Hf O Hf Hf O O O O O O Hf Hf O Hf Hf Hf O O Hf O Hf O O Hf O Hf O O Hf Hf O Hf O O O O O O Hf O O O O Hf O Hf O O O Ca O Ca Ca O Ca O Ca O O P O Ca O O O P O", "tags": "0110000100011010001011010101101001010110101110000001011100011110110101012221211111212112122112121111211222211121222122222222121122211122112211111111111111111111111", "positions_angstrom": [[4.136, 7.156, 6.291], [1.864, 8.605, 16.698], [10.009, 2.737, 13.091], [8.192, 3.64, 8.61], [0.783, 10.255, 5.943], [3.46, 0.611, 8.976], [5.888, 6.121, 8.51], [3.763, 6.691, 11.504], [10.328, 5.417, 7.888], [1.398, 2.364, 6.437], [1.23, 7.497, 5.862], [5.802, 9.916, 14.003], [9.904, 7.364, 11.68], [1.045, 3.868, 6.013], [5.947, 3.939, 10.252], [9.166, 0.664, 8.808], [3.33, 0.616, 7.368], [4.938, 7.411, 8.907], [6.206, 10.21, 15.539], [4.761, 0.127, 6.829], [8.129, 5.662, 10.395], [2.424, 5.06, 15.074], [5.347, 4.935, 7.488], [3.31, 0.59, 11.724], [4.253, 4.158, 8.397], [3.199, 8.208, 17.568], [7.31, 9.97, 7.044], [1.02, 6.29, 10.034], [8.668, 7.215, 10.556], [4.71, 5.647, 6.172], [7.587, 4.172, 10.086], [0.608, 2.029, 7.818], [0.932, 1.259, 5.308], [1.242, 0.83, 10.08], [3.703, 7.352, 7.85], [3.348, 2.756, 10.383], [5.804, 9.42, 7.113], [3.668, 5.203, 10.878], [1.183, 6.082, 14.713], [8.168, 1.87, 6.663], [0.032, 1.552, 9.251], [9.794, 10.191, 6.54], [9.031, 0.488, 16.237], [9.073, 0.856, 11.647], [1.585, 7.511, 15.486], [0.265, 6.257, 5.419], [1.03, 7.616, 7.492], [5.348, 8.243, 6.045], [2.071, 10.156, 6.962], [5.714, 8.797, 8.616], [7.937, 3.423, 7.036], [10.246, 2.788, 10.249], [8.584, 0.428, 7.287], [2.802, 1.233, 10.302], [4.33, 3.996, 10.01], [0.921, 6.804, 11.618], [6.418, 3.913, 6.859], [10.377, 4.962, 6.326], [2.784, 7.264, 5.435], [4.652, 7.535, 10.473], [10.379, 5.344, 15.242], [8.037, 3.252, 11.347], [7.853, 2.7, 15.302], [0.256, 6.779, 8.657], [9.432, 2.428, 11.633], [7.534, 8.221, 10.917], [2.973, 2.084, 6.738], [9.438, 7.586, 9.136], [0.846, 8.879, 5.092], [1.08, 6.043, 13.061], [8.918, 4.305, 6.081], [8.541, 2.059, 16.616], [3.506, 0.25, 23.844], [10.126, 7.247, 22.38], [5.992, 1.998, 22.08], [8.206, 5.126, 19.663], [5.99, 5.497, 22.087], [2.164, 10.458, 19.27], [1.748, 2.169, 18.053], [7.032, 3.5, 20.002], [6.517, 5.839, 14.29], [4.525, 1.961, 18.174], [0.74, 8.996, 22.088], [2.027, 5.188, 17.91], [0.738, 5.498, 22.093], [3.64, 5.636, 16.644], [4.848, 4.125, 16.359], [2.213, 1.998, 23.472], [6.797, 8.894, 19.944], [8.754, 3.746, 23.849], [8.715, 2.003, 21.884], [7.141, 0.292, 20.454], [4.415, 0.173, 20.294], [3.468, 2.005, 21.888], [4.454, 3.646, 20.187], [10.125, 3.748, 22.377], [3.256, 1.847, 19.714], [8.362, 7.786, 16.608], [0.559, 3.873, 18.5], [8.183, 1.772, 19.873], [5.99, 8.997, 22.085], [0.552, 8.734, 17.692], [7.235, 4.788, 17.867], [3.466, 8.996, 21.891], [3.504, 3.747, 23.846], [8.712, 5.497, 21.892], [2.212, 5.496, 23.477], [3.39, 8.77, 19.752], [5.96, 8.281, 13.762], [9.584, 7.606, 18.606], [2.212, 8.996, 23.475], [0.711, 0.467, 18.026], [8.754, 0.25, 23.839], [8.753, 7.248, 23.85], [7.461, 8.996, 23.473], [10.194, 7.238, 20.343], [10.129, 0.248, 22.372], [6.313, 3.746, 23.898], [3.463, 5.497, 21.89], [7.463, 1.998, 23.469], [3.503, 7.247, 23.845], [4.878, 0.248, 22.374], [6.315, 0.25, 23.898], [1.063, 3.746, 23.904], [3.045, 5.327, 19.837], [7.461, 5.496, 23.475], [5.982, 9.346, 18.135], [5.62, 3.71, 18.395], [1.066, 0.249, 23.898], [1.063, 7.25, 23.908], [6.313, 7.248, 23.901], [7.528, 1.863, 17.869], [10.008, 0.963, 19.517], [8.539, 9.379, 18.733], [4.875, 3.747, 22.373], [8.715, 8.994, 21.89], [1.886, 3.683, 20.047], [2.363, 7.168, 20.052], [0.741, 1.999, 22.085], [4.876, 7.245, 22.374], [5.049, 7.714, 20.24], [7.627, 9.518, 16.963], [7.696, 7.083, 19.554], [9.696, 3.703, 20.055], [4.648, 2.235, 13.173], [4.333, 0.016, 16.955], [9.7, 5.557, 18.205], [7.354, 10.299, 10.786], [8.355, 5.593, 16.083], [9.967, 2.784, 16.992], [8.676, 0.914, 13.865], [4.493, 6.472, 12.957], [5.899, 3.552, 14.464], [2.023, 10.192, 16.367], [4.547, 5.503, 18.483], [5.43, 6.878, 14.145], [2.31, 1.558, 13.872], [0.894, 3.205, 14.732], [4.202, 10.362, 13.899], [2.4, 7.544, 11.671], [4.602, 7.017, 15.412], [3.58, 1.17, 13.192], [6.754, 0.13, 12.97]]}, "structure_after_r2SCAN": {"cell_angstrom": [10.5, 10.5, 29.0], "elements": "Si Si O O Si O O Si O Si Si Si O O O O Si Si O O O O Si O O O O O Si O Si O O O O O Si O Si O Si O O O O O O O O O Si O Si Si Si Si O Si O O O O O Si Si O O O O O O Si O Hf O Hf O O O O O O O O O Hf O Hf Hf O O O O O O Hf Hf O Hf Hf O O O O O O Hf Hf O Hf Hf Hf O O Hf O Hf O O Hf O Hf O O Hf Hf O Hf O O O O O O Hf O O O O Hf O Hf O O O Ca O Ca Ca O Ca O Ca O O P O Ca O O O P O", "tags": "0110000100011010001011010101101001010110101110000001011100011110110101012221211111212112122112121111211222211121222122222222121122211122112211111111111111111111111", "positions_angstrom": [[4.136, 7.156, 6.291], [1.549, 8.008, 16.419], [9.976, 2.325, 13.087], [8.192, 3.64, 8.61], [0.783, 10.255, 5.943], [3.46, 0.611, 8.976], [5.888, 6.121, 8.51], [3.696, 6.59, 11.472], [10.328, 5.417, 7.888], [1.398, 2.364, 6.437], [1.23, 7.497, 5.862], [5.73, 9.49, 13.88], [9.903, 7.339, 11.649], [1.045, 3.868, 6.013], [5.942, 3.904, 10.247], [9.166, 0.664, 8.808], [3.33, 0.616, 7.368], [4.938, 7.411, 8.907], [6.007, 9.86, 15.415], [4.761, 0.127, 6.829], [8.175, 5.598, 10.394], [2.266, 4.593, 14.79], [5.347, 4.935, 7.488], [3.217, 0.311, 11.607], [4.253, 4.158, 8.397], [2.853, 7.516, 17.284], [7.31, 9.97, 7.044], [1.043, 6.269, 9.982], [8.662, 7.161, 10.541], [4.71, 5.647, 6.172], [7.594, 4.125, 10.112], [0.608, 2.029, 7.818], [0.932, 1.259, 5.308], [1.215, 0.796, 10.046], [3.703, 7.352, 7.85], [3.402, 2.66, 10.437], [5.804, 9.42, 7.113], [3.581, 5.148, 10.761], [0.98, 5.543, 14.434], [8.168, 1.87, 6.663], [0.012, 1.544, 9.248], [9.794, 10.191, 6.54], [8.875, -0.089, 16.117], [8.856, 0.73, 11.466], [1.29, 7.009, 15.142], [0.265, 6.257, 5.419], [1.03, 7.616, 7.492], [5.348, 8.243, 6.045], [2.071, 10.156, 6.962], [5.714, 8.797, 8.616], [7.937, 3.423, 7.036], [10.197, 2.723, 10.293], [8.584, 0.428, 7.287], [2.771, 1.167, 10.302], [4.322, 3.934, 10.0], [0.87, 6.651, 11.576], [6.418, 3.913, 6.859], [10.377, 4.962, 6.326], [2.784, 7.264, 5.435], [4.537, 7.518, 10.452], [10.214, 4.763, 14.977], [8.013, 3.214, 11.386], [7.619, 2.025, 15.013], [0.256, 6.779, 8.657], [9.332, 2.262, 11.631], [7.463, 8.1, 10.85], [2.973, 2.084, 6.738], [9.43, 7.565, 9.127], [0.846, 8.879, 5.092], [0.9, 5.589, 12.788], [8.918, 4.305, 6.081], [8.249, 1.468, 16.383], [3.089, -0.431, 23.563], [9.709, 6.566, 22.099], [5.575, 1.317, 21.799], [7.852, 4.496, 19.382], [5.572, 4.816, 21.806], [1.752, 9.811, 19.016], [1.36, 1.528, 17.718], [6.65, 2.884, 19.736], [6.421, 5.365, 14.15], [4.162, 1.335, 17.889], [0.324, 8.315, 21.807], [1.734, 4.503, 17.611], [0.321, 4.817, 21.812], [3.388, 5.139, 16.452], [4.538, 3.582, 16.117], [1.796, 1.317, 23.191], [6.416, 8.229, 19.681], [8.337, 3.065, 23.568], [8.298, 1.322, 21.604], [6.751, -0.358, 20.138], [4.026, -0.499, 19.988], [3.051, 1.324, 21.607], [4.075, 2.968, 19.907], [9.708, 3.066, 22.096], [2.879, 1.187, 19.422], [8.074, 7.184, 16.36], [0.204, 3.24, 18.267], [7.782, 1.148, 19.606], [5.574, 8.316, 21.804], [0.228, 8.094, 17.398], [6.922, 4.12, 17.568], [3.049, 8.314, 21.61], [3.087, 3.066, 23.566], [8.295, 4.816, 21.611], [1.795, 4.815, 23.196], [2.967, 8.108, 19.496], [6.008, 7.852, 13.794], [9.262, 6.976, 18.347], [1.794, 8.315, 23.194], [0.322, -0.177, 17.732], [8.337, -0.431, 23.558], [8.336, 6.566, 23.569], [7.044, 8.315, 23.192], [9.809, 6.554, 20.08], [9.712, -0.433, 22.091], [5.896, 3.065, 23.617], [3.046, 4.816, 21.609], [7.046, 1.317, 23.188], [3.086, 6.566, 23.564], [4.462, -0.433, 22.093], [5.898, -0.432, 23.617], [0.646, 3.065, 23.623], [2.691, 4.652, 19.565], [7.044, 4.815, 23.194], [5.689, 8.672, 17.837], [5.27, 3.076, 18.12], [0.649, -0.433, 23.617], [0.646, 6.568, 23.627], [5.896, 6.567, 23.62], [7.178, 1.258, 17.581], [9.615, 0.405, 19.172], [8.24, 8.745, 18.512], [4.458, 3.066, 22.092], [8.298, 8.312, 21.609], [1.521, 3.007, 19.786], [1.973, 6.478, 19.753], [0.324, 1.318, 21.804], [4.458, 6.564, 22.093], [4.644, 7.076, 19.949], [7.361, 8.916, 16.755], [7.336, 6.441, 19.256], [9.316, 3.066, 19.798], [4.575, 1.742, 13.136], [4.057, -0.612, 16.727], [9.387, 4.936, 17.941], [7.13, 10.152, 10.668], [8.2, 4.969, 15.877], [9.595, 2.326, 16.725], [8.69, 0.396, 13.675], [4.475, 6.217, 12.842], [5.778, 3.096, 14.333], [1.733, 9.586, 16.114], [4.244, 4.888, 18.275], [5.387, 6.461, 14.083], [2.243, 1.032, 13.85], [0.849, 2.661, 14.792], [4.109, 9.816, 13.658], [2.328, 7.389, 11.799], [4.51, 6.528, 15.315], [3.498, 0.698, 13.123], [6.689, -0.304, 12.854]]}, "run_times": ["melt and quench of 2 cells with the learned potential PET-MAD, 64 runs (163 atoms): 2,156 to 5,299 s each on 4 vCPUs (AMD EPYC, Intel Xeon).", "r²SCAN relaxation, 128 runs (163 atoms): 114 to 1,486 s each on 16 vCPUs (AMD EPYC, Intel Xeon).", "HSE06 single point, 4 runs (163 atoms): 415 to 686 s each on 16 vCPUs (AMD EPYC, Intel Xeon)."]}